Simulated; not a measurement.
{"material": "amorphous Si₆₅Y₂₂La₁₃ oxide", "family": "silicate, aluminate and oxynitride glasses", "design": {"Al": 0, "Mg": 0, "Sr": 0, "La": 13, "Y": 22, "Sc": 0, "Ta": 0, "Ti": 0, "nitrogen": 0}, "nominal_atomic_percent": {"Si": 23.01, "Y": 7.79, "La": 4.6, "O": 64.6}, "method": "A learned potential (a NEP fitted to r²SCAN) cooled 16 melts of about 401 atoms from 3894 K at 7 K/ps in LAMMPS. Anions were kept from pairing in the melts, and any percentage of N in the name is of the anions. The densities and neighbours are the potential's, at 300 K, over the 16 that stayed amorphous. The mean coordination counts the anions around a cation, which lie within 3.2 Å of La, 2.1 Å of Si and 3 Å of Y. The neighbours are counted in the same way. The rest are means over small cells, which the potential quenched faster. r²SCAN in the DFT code relaxed the atoms without spin, in a cell whose volume the potential had set, and HSE06 was run on the result. A gap lies between a cell's highest filled and lowest empty levels at Γ, so tail and defect states count. The formation energy is from the elements' crystals and O₂ and N₂ molecules, with no correction. The quench is many orders of magnitude faster than any real melt's, and the glass has no hydrogen or pores, so a deposited film may be denser or lighter. This composition may crystallise or unmix when it is really melted.", "check_against_measurements": {"summary": "This method's density was compared with 56 measurements on bulk silicate, aluminate and oxynitride glasses, of which 23 were new after the potential's last refit. It was 4% low on average and 11% low at worst, in the only glass with Ta, and a change between two glasses was off by 3.7% (root mean square). Only one glass had Ti, and every one with nitrogen also had Mg, Sr, Sc, Y or La. The number density is the same quantity over the known mean mass, so it has the same errors. No deposited film was compared, and nor was any gap, formation energy or coordination number.", "properties": {"density": {"bar": "met", "least_change_taken_as_resolved": "8%"}, "number density": {"bar": "met", "least_change_taken_as_resolved": "8%"}}}, "density_g_per_cm3": {"mean": 3.461, "standard_error": 0.018}, "atoms_per_nm3": {"mean": 69.213, "standard_error": 0.29}, "mean_coordination": {"mean": 4.925, "standard_error": 0.011}, "formation_energy_ev_per_atom": {"mean": -3.216, "standard_error": 0.006}, "r2scan_gap_ev": {"mean": 4.571, "standard_error": 0.129}, "hse06_gap_ev": {"mean": 5.825, "standard_error": 0.132}, "each_glass_density_g_per_cm3": [3.503, 3.295, 3.46, 3.518, 3.437, 3.606, 3.405, 3.544, 3.455, 3.414, 3.412, 3.46, 3.512, 3.477, 3.485, 3.395], "neighbours": {"La": {"O": {"number": 7.064, "distance_angstrom": 2.572}}, "Si": {"O": {"number": 4.002, "distance_angstrom": 1.632}}, "Y": {"O": {"number": 6.391, "distance_angstrom": 2.358}}}, "small_cells": {"asked": 6, "relaxed": 6, "with_hse06": 6, "whose_relaxation_ended_early": 0, "with_crystalline_order": 0}, "run_times": ["a learned potential's quench at 7 K/ps in LAMMPS, 4 melts to a run, 4 runs (401 atoms): 3,015 to 4,634 s each on 4 vCPUs (AMD EPYC).", "a learned potential's quench of 6 small cells in LAMMPS (79 atoms): 247 s on 4 vCPUs (AMD EPYC).", "r²SCAN relaxation, 6 runs (79 to 82 atoms): 30 to 116 s each on 16 vCPUs (AMD EPYC, Intel Xeon).", "r²SCAN single point, 6 runs (79 to 82 atoms): 6 to 13 s each on 16 vCPUs (AMD EPYC, Intel Xeon).", "HSE06 single point, 6 runs (79 to 82 atoms): 16 to 27 s each on 16 vCPUs (AMD EPYC, Intel Xeon)."]}